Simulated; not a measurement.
{"formula": "Hf2MnPt", "space_group": "P4/mmm", "property": "orbital make-up of the electronic states", "method": {"name": "r²SCAN, with Löwdin's projections of the states", "program": "our DFT code", "known_error": "In our tests on 61 crystals, our DFT code and VASP agreed within 0.05 eV on a centre and 1 point on a share nine times in ten, but another choice of orbitals often changes a share by 10 to 60% of itself, and typically moves a centre by 0.1 eV, or by 0.3 for an early metal's d and 0.7 for a metal's p."}, "notes": ["Our DFT code projects the states on free atoms' orbitals, made orthogonal by Löwdin's method, and our own script averages over energy, so counts and shares are approximate.", "A shell's centre is the mean energy of the middle 80% of its filled states, over all its element's atoms, and its marks are the means around their 10% and 90% points. Its count includes its share of the bonds, so a formally empty shell has one too.", "Energies are from the Fermi level, and states are counted down to −12 eV, or −17 for Hf 5d. A shell may have gaps between its marks, so its centre is a mean and needn't be a level. Weight in a distant band can pull a mark far out, and the centre too.", "Densities of states are of both spins, and are converged to about 5%, except beside narrow peaks and in dips. Those at the Fermi level are averaged over about 0.1 eV, so beside a steep edge they take in its tail.", "The rest of the states lies in shells that aren't named, such as most elements' outer s, or in no orbital, as between the atoms. Most metals' empty p shells aren't projected on, so their neighbours' counts and shares take in part of that weight.", "These states are calculated without spin–orbit coupling, which would split Hf 5d and Pt 5d."], "values": {"filled_shells": {"Hf 5d": {"electrons_per_atom": 3.0, "centre_eV": -2.9, "lower_mark_eV": -5.5, "upper_mark_eV": -1.0}, "Mn 3d": {"electrons_per_atom": 6.0, "centre_eV": -1.6, "lower_mark_eV": -2.8, "upper_mark_eV": -0.9}, "Pt 5d": {"electrons_per_atom": 8.9, "centre_eV": -4.5, "lower_mark_eV": -5.7, "upper_mark_eV": -2.4}}, "states_at_the_fermi_level_per_eV_per_atom": 0.45, "mean_states_per_eV_per_atom_in_ranges_from_the_fermi_level": {"−1.5 to 0 eV": 0.78, "−0.3 to 0 eV": 0.38, "0 to 0.3 eV": 0.57, "0 to 1.5 eV": 0.93}, "shares_at_the_fermi_level_percent": {"Hf 5d": 47, "Mn 3d": 16, "Pt 5d": 15, "the rest": 21}, "states_at_the_fermi_level_per_eV_per_atom_of_its_element": {"Hf 5d": 0.42, "Mn 3d": 0.29, "Pt 5d": 0.28}}, "structure": {"cell": {"a": 3.261, "c": 6.327}, "sites": [["Hf", "2g", 0, 0, 0.2375], ["Mn", "1c", 0.5, 0.5, 0], ["Pt", "1d", 0.5, 0.5, 0.5]], "relaxed_in": "r²SCAN", "starting_structure": "a calculated one from the Alexandria database"}, "ground_state": {"method": "r²SCAN", "program": "our DFT code", "energy_above_hull_meV_per_atom": 94, "magnetic_order": "none"}, "notes_on_the_results": {"notes": ["Within 1.5 eV of the Fermi level the density of states, per eV and atom and averaged over about 0.1 eV, is highest (1.65) at −1.45 eV. It stays above half of that from −2.33 to −0.83 eV, which reaches beyond those 1.5 eV. Within 1.5 eV of the Fermi level it is lowest (0.26) at −0.45 eV."]}, "run_times": {"this_property": ["Our DFT code, r²SCAN single point with density of states (4 atoms, 726 k-points, 4,400-point k-mesh for the density of states): 26 s on 4 vCPUs (AMD EPYC)."]}}